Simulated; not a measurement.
{"material": "amorphous Zr₆₆Ta₃₄ oxide", "family": "amorphous high-κ oxides", "design": {"base": "Zr", "second": "Ta", "second_percent": 34, "third": null, "third_percent": 0, "fourth": null, "fourth_percent": 0, "nitrogen": 0}, "nominal_atomic_percent": {"O": 68.45, "Ta": 10.73, "Zr": 20.82}, "method": "One cell of this glass, which learned potentials quenched from the melt and DFT then relaxed. One cell's values scatter about the glass's. Springs kept the hot anions from pairing. So fast a quench leaves more disorder than a real glass has, and the composition may really crystallise or unmix. VASP then calculated the cells in r²SCAN+rVV10 at one k-point, without spin. A cell counts as relaxed if no force is over 0.15 eV/Å. A learned potential proposes how the ions follow a strain or a field, and directions in which it slides are pinned. That can leave one cell's modulus a fifth too high. The moduli are Voigt's averages, an upper bound. Neighbours are counted within 1.32 times the cation's usual distance to its three nearest anions, and their means are over the cations. The mean bond length averages each kind of bond's median. The formation energy is from the elements' crystals and molecules, whose runs had their own cutoff and k-meshes, with no correction. The electrons' responses are plain r²SCAN's. The spectrum is of independent electrons on a finer mesh, with the empty bands raised by HSE06's shift. Tauc's line is fitted where α is 30,000 to 200,000 per cm, and no gap is given where it ends well below the cells' lowest transitions. The index is at 633 nm, from ε∞ in a finite field, with that spectrum's dispersion.", "check_against_measurements": {"summary": "Against measurements on dense films and bulk glasses of oxides and oxynitrides, this method's mean error, and its root-mean-square error in a change, were: density 1% low and 5% (45 cases); Young's modulus 18% low and 21% (29 cases); index 1% high and 3% (34 cases); dielectric constant κ 3% low and 37% (76 cases); Tauc gap 13% low and 23% (31 cases, and 1 with no value). Over amorphous materials of all sorts, they were 1% high and 2% for 50 bond lengths, and 1% high and 13% for 53 coordination numbers. No formation energy or thermal conductivity was compared.", "properties": {"density": {"bar": "met", "least_change_taken_as_resolved": "12%"}, "Young's modulus": {"bar": "missed, with an error in a change of 21% (23% among films), against a bar of 11% and 64% for predicting no change", "least_change_taken_as_resolved": "26%"}, "refractive index": {"bar": "missed, with an error in a change of 4.1% among films, against a bar of 3.5% and 19% for predicting no change", "least_change_taken_as_resolved": "7%"}, "dielectric constant κ": {"bar": "missed, with an error in a change of 37% (45% among films), against a bar of 15% and 90% for predicting no change", "least_change_taken_as_resolved": "57%"}, "Tauc gap": {"bar": "missed, with an error in a change of 23%, against a bar of 9% and 39% for predicting no change", "least_change_taken_as_resolved": "26%"}, "mean bond length": {"bar": "missed, with an error in a change of 2.7% among films, against a bar of 2% and 22% for predicting no change", "least_change_taken_as_resolved": "4%"}, "mean coordination number": {"bar": "missed, with an error in a change of 13% (15% among films), against a bar of 10% and 69% for predicting no change", "least_change_taken_as_resolved": "17%"}}}, "known_limit": "In the comparison with measurements, five of nine films with much La or Zr had a calculated κ of 1.6 to 1.8 times the measured one, though two of LaLuO₃ had a third too little. So a rise in κ that comes from adding either may not be real.", "atoms_in_the_cell": {"O": 70, "Ta": 12, "Zr": 20}, "density_g_per_cm3": 6.632, "youngs_modulus_gpa": 104.961, "mean_coordination": 6.312, "mean_bond_length_angstrom": 2.07, "formation_energy_ev_per_atom": -3.397, "static_dielectric_constant": 22.58, "refractive_index": 2.189, "tauc_gap_ev": 4.758, "bulk_modulus_gpa": 106.769, "shear_modulus_gpa": 39.277, "electronic_dielectric_constant": 4.61, "hse06_gap_between_levels_at_gamma_ev": 4.642, "failures": [], "structure_from_the_learned_potential": {"cubic_cell_side_angstrom": 11.011, "positions_angstrom": {"O": [[10.269, 1.583, 0.987], [8.609, 10.515, 3.363], [6.758, 6.628, 9.771], [5.642, 3.805, 9.089], [1.487, 2.115, 2.388], [10.959, 1.93, 9.165], [6.154, 0.499, 7.221], [1.394, 10.641, 4.524], [8.746, 0.237, 5.919], [3.238, 3.681, 10.671], [8.323, 2.81, 4.971], [9.361, 8.025, 4.147], [3.758, 9.969, 7.385], [4.942, 7.599, 7.35], [5.622, 7.919, 4.443], [6.958, 3.032, 0.11], [6.738, 5.681, 2.75], [10.77, 1.388, 4.268], [9.906, 7.426, 7.479], [10.129, 7.63, 1.354], [10.905, 9.626, 2.681], [3.953, 5.611, 4.314], [1.184, 7.45, 9.008], [6.155, 10.961, 4.732], [9.835, 10.512, 9.159], [5.174, 9.968, 2.584], [7.566, 7.993, 2.363], [4.928, 0.238, 9.809], [2.147, 7.33, 3.147], [4.371, 0.862, 1.262], [1.281, 10.061, 8.155], [4.831, 2.984, 2.468], [2.121, 0.997, 6.4], [0.481, 9.36, 10.739], [7.649, 5.279, 7.912], [3.436, 1.031, 3.789], [2.22, 7.983, 6.655], [8.83, 3.711, 9.506], [0.025, 4.921, 10.162], [0.735, 6.206, 5.125], [6.557, 5.01, 5.335], [5.629, 5.105, 0.473], [3.034, 3.317, 4.775], [8.952, 5.839, 5.384], [9.963, 3.982, 7.048], [3.414, 9.199, 9.927], [0.06, 9.106, 5.892], [6.919, 9.197, 8.223], [1.551, 6.629, 0.609], [0.736, 3.496, 4.449], [0.038, 4.817, 2.378], [8.655, 3.217, 2.124], [4.553, 7.322, 1.355], [7.551, 0.9, 9.931], [1.644, 3.932, 8.261], [5.664, 2.417, 4.81], [9.062, 8.142, 9.631], [3.534, 5.911, 9.374], [6.869, 1.404, 2.284], [7.41, 7.945, 6.128], [8.272, 5.531, 0.459], [3.868, 2.091, 8.448], [2.891, 9.408, 1.686], [2.782, 4.554, 2.015], [3.662, 9.41, 5.007], [4.21, 4.435, 6.963], [8.799, 10.371, 0.698], [6.403, 9.034, 0.094], [7.226, 2.716, 7.214], [2.069, 0.832, 10.58]], "Ta": [[9.072, 9.179, 2.166], [5.219, 0.843, 3.2], [10.675, 3.687, 8.783], [2.089, 9.803, 6.155], [1.813, 1.68, 4.652], [10.919, 8.737, 8.952], [8.213, 4.175, 6.254], [3.436, 4.013, 8.702], [7.198, 1.259, 5.763], [7.184, 4.686, 9.849], [10.36, 7.257, 5.597], [4.752, 4.164, 5.215]], "Zr": [[10.319, 5.734, 0.783], [6.542, 6.98, 0.85], [3.072, 0.207, 8.886], [5.557, 9.116, 6.299], [7.812, 7.347, 8.026], [3.945, 8.337, 3.306], [3.129, 2.476, 1.341], [4.564, 9.95, 0.488], [3.218, 7.84, 8.398], [0.089, 0.434, 10.533], [7.362, 6.934, 4.279], [5.992, 1.738, 8.821], [8.208, 1.541, 0.834], [1.961, 5.071, 3.845], [3.367, 5.732, 0.499], [7.874, 9.897, 9.793], [1.207, 8.379, 1.597], [10.565, 2.856, 2.826], [6.587, 3.845, 1.96], [10.218, 10.524, 4.613]]}}, "structure_relaxed_by_dft": {"cubic_cell_side_angstrom": 10.86, "positions_angstrom": {"O": [[10.155, 1.659, 0.953], [8.508, 10.429, 3.408], [6.54, 6.57, 9.634], [5.519, 3.79, 8.888], [1.392, 2.034, 2.472], [10.849, 1.809, 8.963], [5.972, 0.565, 7.039], [1.257, 10.279, 4.587], [8.642, 0.224, 6.038], [3.159, 3.613, 10.472], [8.307, 2.766, 4.818], [9.599, 8.163, 4.161], [3.829, 9.784, 7.376], [5.156, 7.478, 7.314], [5.483, 7.786, 4.449], [6.739, 2.985, 0.023], [6.553, 5.606, 2.688], [10.589, 1.265, 4.3], [9.635, 7.033, 7.426], [9.976, 7.522, 1.418], [10.832, 9.725, 2.402], [3.872, 5.597, 4.144], [1.181, 7.355, 8.729], [6.137, 10.774, 4.654], [9.727, 10.326, 8.924], [5.155, 9.782, 2.578], [7.556, 7.893, 2.418], [4.944, 0.238, 9.739], [2.002, 7.196, 3.089], [4.261, 0.813, 1.275], [1.395, 9.986, 8.123], [4.653, 2.917, 2.426], [2.149, 0.956, 6.328], [0.458, 9.18, 10.486], [7.498, 5.216, 7.757], [3.36, 0.935, 3.787], [2.383, 7.823, 6.516], [8.69, 3.648, 9.363], [0.102, 4.581, 10.188], [0.815, 6.065, 5.249], [6.467, 4.976, 5.239], [5.493, 5.042, 0.452], [2.959, 3.267, 4.683], [8.863, 5.752, 5.101], [9.835, 4.004, 6.937], [3.403, 8.989, 9.854], [10.84, 8.93, 6.392], [6.806, 9.253, 8.037], [1.456, 6.497, 0.538], [0.647, 3.415, 4.506], [10.837, 4.748, 2.48], [8.475, 3.265, 2.037], [4.473, 7.274, 1.339], [7.585, 0.962, 9.661], [1.603, 3.908, 8.049], [5.639, 2.397, 4.641], [8.862, 8.019, 9.422], [3.516, 5.821, 9.238], [6.764, 1.392, 2.173], [7.459, 7.984, 5.94], [8.143, 5.495, 0.408], [3.803, 2.04, 8.3], [2.849, 9.31, 1.755], [2.636, 4.429, 1.938], [3.677, 9.41, 4.972], [4.136, 4.446, 6.783], [8.746, 10.344, 0.646], [6.414, 8.92, 0.14], [7.153, 2.704, 7.065], [2.056, 0.863, 10.546]], "Ta": [[9.026, 9.173, 2.138], [5.127, 0.822, 3.128], [10.576, 3.577, 8.659], [2.104, 9.663, 6.183], [1.748, 1.634, 4.598], [10.683, 8.548, 8.556], [8.124, 4.148, 6.132], [3.404, 3.951, 8.523], [7.136, 1.269, 5.641], [7.07, 4.656, 9.691], [10.226, 7.071, 5.607], [4.657, 4.145, 5.035]], "Zr": [[10.207, 5.627, 0.822], [6.474, 6.908, 0.878], [3.065, 0.19, 8.836], [5.531, 9.174, 6.175], [7.459, 7.288, 7.87], [3.796, 8.178, 3.328], [2.929, 2.357, 1.253], [4.539, 9.749, 0.545], [3.338, 7.678, 8.274], [0.067, 0.344, 10.404], [7.2, 6.857, 4.2], [5.935, 1.749, 8.702], [8.124, 1.612, 0.722], [1.834, 4.998, 3.777], [3.305, 5.623, 0.489], [7.792, 9.792, 9.629], [1.167, 8.323, 1.43], [10.279, 2.769, 2.924], [6.394, 3.758, 1.912], [10.007, 10.261, 4.786]]}}, "run_times": ["melt and quench on the learned potential PET-MAD-S 1.6 (with VASP's single points, to correct its pressure), 6 runs (98 to 102 atoms): 5,400 to 8,865 s each on 4 vCPUs (AMD EPYC).", "r²SCAN+rVV10 relaxation in VASP, 6 runs (98 to 102 atoms): 266 to 1,012 s each on 16 vCPUs (AMD EPYC, Intel Xeon).", "r²SCAN response to a field in VASP, 4 runs (98 to 102 atoms): 1,520 to 2,243 s each on 16 vCPUs (AMD EPYC).", "r²SCAN+rVV10 force constants in VASP, 4 runs (98 to 102 atoms): 425 to 784 s each on 16 vCPUs (AMD EPYC, Intel Xeon).", "r²SCAN+rVV10 elastic constants in VASP, 6 runs (98 to 102 atoms): 612 to 1,377 s each on 16 vCPUs (AMD EPYC, Intel Xeon).", "HSE06 levels in VASP, 4 runs (98 to 102 atoms): 181 to 383 s each on 16 vCPUs (AMD EPYC, Intel Xeon).", "r²SCAN optical spectrum in VASP, 4 runs (98 to 102 atoms): 546 to 744 s each on 16 vCPUs (AMD EPYC, Intel Xeon)."]}